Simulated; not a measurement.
{"molecule": "AlH2(NiPr2)", "what": "The cross section and rate for the ionisation of (diisopropylamido)dihydridoaluminium by electrons, with its polarisability, in the gas", "formula": "C6H16AlN", "ligands": {"NiPr2": "diisopropylamido"}, "about": "Each species is calculated as one molecule in vacuum, in its lowest form found. Molecules are chosen to fill series, and some have never been made.", "series": ["The ions of MH2(NiPr2), in the gas", "The ions of Al(NiPr2)X2, in the gas", "The ions of AlH2X, in the gas"], "method": {"structure": "The lowest form found of the neutral, a singlet, from starts that the learned potential OrbMol-v2 proposed. It was relaxed in ωB97X-D3(BJ), in PySCF.", "cross_section": "The binary-encounter-Bethe (BEB) model of Kim and Rudd (Phys. Rev. A 50, 3954), a formula with no fitted constant, on the binding and kinetic energies of Hartree–Fock orbitals from PySCF 2.15.1. Those are in def2-TZVP. The level with the largest share (99%) of the orbital that ωB97X-D3(BJ)'s ion lacks is moved to ωB97M-V's vertical ionisation energy, as is any that lies above that, and the others keep Hartree–Fock's energies, which are often too deep. The rates depend strongly on those levels, so they're rougher than the peak. It's the total over all the ions that a collision gives, but leaves out excitation followed by autoionisation. Orbitals of like energies are listed together. Atoms beyond Ne have that basis uncontracted, and SBKJC core potentials, after Huo and Kim (Chem. Phys. Lett. 319, 576). Ionisation from those cores is left out.", "on_G₀W₀'s_levels": "The same sum, on ωB97X-D3(BJ)'s orbitals in that basis, with their binding energies from PySCF's G₀W₀ (density-fitted, by analytic continuation), and with no level moved. Each estimates a band of the photoelectron spectrum, without spin–orbit coupling, though beyond about 20 eV a real band often breaks up into satellites. Levels that DFT puts deeper than 40 eV only keep DFT's energies, and are marked so. A level's make-up is Löwdin's, in the free atoms' orbitals.", "dipole_and_polarisability": "ωB97M-V without its VV10 term, in PySCF, with all electrons in x2c-TZVPPall and diffuse functions. The polarisability is the electronic part alone, from the dipole in small static fields."}, "checks_against_measurements": ["On 13 measured peak cross sections of main-group molecules (etchants, CO2 and halides of Si, Ga, Ge and Sn), BEB on Hartree–Fock's levels is off by a mean of 1.54 Å² (20.6%), and it misses the limits that were set beforehand (20% in values, 50% in their differences, and 85% of those with the right sign). Its mean signed error is -9.8%, and its largest is 3.71 Å². Its differences between related molecules are 38% off, and 10 of the 11 that are clearly not zero have the right sign. On those 13, BEB on G₀W₀'s levels is off by 22.7%, and misses the limits too. On 7 more (alcohols, oxides of nitrogen and C2H2), which are too few to judge, the two are off by 12.5% and 20.6%, or 16.1% and 19.5% with a rough value for SiMe4.", "The rates, and the cross sections away from the peak, aren't checked.", "On 240 measured photoelectron bands up to 20 eV, of 50 small closed-shell molecules with no metal (matched in order), G₀W₀ is off by a mean of 0.24 eV (1.6%) and at most 1.0 eV, which passes the limit of 3% that was set beforehand. On 58 measured first bands of closed shells, many with heavy atoms, G₀W₀ is off by a mean of 0.15 eV (1.3%) and at most 0.5 eV, which passes the limit of 3% that was set beforehand. Radicals' aren't checked.", "On 16 measured polarisabilities (of hydrides, halides, three metallocenes and OsO4), ωB97M-V is off by a mean of 0.31 Å³ (3.6%), which passes the limit of 6% that was set beforehand, as do its trends. It had no case like this one, so this counts as unchecked."], "vertical_ionisation_energy_eV": {"ωB97M-V": 8.14, "PBE0-D3(BJ)": 7.96, "r²SCAN-D4": 7.91, "B2GP-PLYP-D3(BJ)": 8.12, "CCSD(T)": 8.23}, "Hartree–Fock_orbitals_[binding_eV,kinetic_eV,electrons]": [[9.4, 42.5, 2, "moved to the ionisation energy"], [11.3, 19.5, 2], [11.8, 28.4, 2], [12.6, 34.1, 2], [12.9, 34.1, 2], [13.4, 26.6, 2], [13.6, 30.6, 4], [14.5, 27.2, 4], [14.8, 21.9, 2], [15.1, 28.1, 2], [15.7, 26.4, 2], [16.0, 27.6, 4], [16.9, 28.6, 2], [18.0, 27.2, 2], [20.4, 34.7, 2], [22.1, 34.8, 2], [25.3, 34.8, 4], [26.6, 40.2, 2], [28.7, 36.1, 2], [32.3, 43.4, 2], [305.5, 435.9, 12], [422.3, 601.9, 2]], "BEB_cross_section_Å²": {"10 eV": 0.339, "12 eV": 0.793, "15 eV": 2.58, "20 eV": 7.46, "30 eV": 14.6, "50 eV": 20.4, "70 eV": 21.6, "100 eV": 20.9, "200 eV": 16.4, "500 eV": 9.55, "1000 eV": 5.76}, "its_peak": {"eV": 73, "Å²": 21.6}, "BEB_rate_coefficient_for_Maxwellian_electrons_m³_per_s": {"kT = 2 eV": {"value": 5.5e-16, "with_the_methods'_highest_and_lowest_ionisation_energies": [5.3e-16, 6.1e-16]}, "kT = 3 eV": {"value": 4.1e-15, "with_the_methods'_highest_and_lowest_ionisation_energies": [4e-15, 4.4e-15]}, "kT = 5 eV": {"value": 2.7e-14, "with_the_methods'_highest_and_lowest_ionisation_energies": [2.7e-14, 2.8e-14]}, "kT = 10 eV": {"value": 1.5e-13, "with_the_methods'_highest_and_lowest_ionisation_energies": [1.4e-13, 1.5e-13]}}, "on_G₀W₀'s_levels": {"G₀W₀_levels_[binding_eV,kinetic_eV,electrons,make-up]": [[8.4, 43.1, 2, "67% N 2p"], [10.8, 22.8, 2, "55% H 1s"], [11.2, 26.7, 2, "43% H 1s"], [11.8, 34.5, 2, "51% C 2p, 36% H 1s"], [12.1, 34.6, 2, "74% C 2p, 24% H 1s"], [12.7, 30.4, 6, "50% C 2p, 34% H 1s"], [13.7, 27.9, 4, "60% C 2p, 38% H 1s"], [14.0, 21.8, 2, "43% H 1s, 33% C 2p"], [14.2, 28.8, 2, "70% C 2p, 27% H 1s"], [14.6, 26.3, 2, "49% C 2p, 30% H 1s"], [14.9, 28.1, 4, "62% C 2p, 24% H 1s"], [15.7, 29.3, 2, "58% C 2p, 20% H 1s"], [16.6, 28.2, 2, "58% C 2p, 20% H 1s"], [18.3, 34.7, 2, "34% C 2p, 26% H 1s"], [19.8, 35.6, 2, "29% C 2s, 28% H 1s"], [22.3, 35.7, 4, "48% C 2s, 33% H 1s"], [23.1, 41.3, 2, "37% C 2s, 22% H 1s"], [24.9, 37.0, 2, "61% C 2s, 21% H 1s"], [27.4, 43.8, 2, "35% N 2s, 35% C 2s"], [279.6, 435.5, 12, "99% C 1s", "DFT's"], [391.4, 601.4, 2, "100% N 1s", "DFT's"]], "BEB_cross_section_Å²": {"10 eV": 0.257, "12 eV": 0.854, "15 eV": 3.33, "20 eV": 8.97, "30 eV": 16.9, "50 eV": 22.9, "70 eV": 24.0, "100 eV": 23.1, "200 eV": 17.9, "500 eV": 10.4, "1000 eV": 6.23}, "its_peak": {"eV": 70, "Å²": 24.0}, "BEB_rate_coefficient_for_Maxwellian_electrons_m³_per_s": {"kT = 2 eV": 6e-16, "kT = 3 eV": 4.8e-15, "kT = 5 eV": 3.2e-14, "kT = 10 eV": 1.7e-13}, "agreement": "Its first level, at 8.44 eV, is 4% above ωB97M-V's vertical ionisation energy. Its peak is 11% above that on Hartree–Fock's levels, and its rate at kT = 3 eV is 17% above theirs."}, "in_ωB97M-V": {"dipole_moment_D": 1.32, "mean_polarisability_Å³": 16.7}, "atoms_in_ωB97X-D3(BJ)_Å": "Al 0.000 0.000 0.000; H 1.253 0.585 -0.775; H -0.470 0.562 1.406; C -0.766 -0.978 -3.134; C -0.643 -1.976 -1.977; C 0.734 -2.646 -1.962; N -0.941 -1.337 -0.686; C -2.097 -1.868 0.051; C -3.417 -1.664 -0.703; C -1.906 -3.330 0.468; H -1.769 -0.526 -3.149; H -0.588 -1.467 -4.106; H -0.026 -0.168 -3.025; H -1.391 -2.767 -2.148; H 0.798 -3.380 -1.144; H 0.938 -3.165 -2.913; H 1.528 -1.895 -1.812; H -2.163 -1.274 0.979; H -3.562 -0.600 -0.945; H -3.439 -2.234 -1.646; H -4.270 -2.000 -0.093; H -2.753 -3.675 1.083; H -0.982 -3.446 1.055; H -1.840 -3.998 -0.406", "run_times": ["ωB97X-D3(BJ) relaxations of a neutral species, with its vibrations, and its single points in four functionals and with spin–orbit coupling, and its ions at that structure, its Hartree–Fock orbitals and its dipole in small fields, in PySCF (24 atoms): 950 s on 8 vCPUs (Intel Xeon).", "ωB97X-D3(BJ) single points of a neutral and its cation, with the neutral's Hartree–Fock orbitals and G0W0 levels, in PySCF (24 atoms): 153 s on 8 vCPUs (Intel Xeon)."]}